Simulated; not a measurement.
{"formula": "TcAlGe", "space_group": "I4mm", "property": "refractive index and optical absorption", "method": {"name": "r²SCAN by independent particles, moved to HSE06's gap, without excitons, local fields, phonons or spin–orbit coupling", "program": "dft", "known_error": "In our tests on 54 crystals with direct gaps over 1.2 eV, it missed the refractive index measured below the gap by 3% on average, while Abbe numbers were about a quarter too high, and absorption near the edge was often only half the measured."}, "notes": ["Coordinates of k are in the reciprocal axes of the conventional cell.", "The remaining notes are on the crystal's structure and ground state.", "In an intermetallic compound, boride, carbide or silicide of a transition metal, the gap in r²SCAN can be too wide as well as too narrow."], "caution": "Some of these results are doubtful; see the notes after them.", "values": {"refractive_index_at_long_wavelengths": 4.12, "electronic_permittivity": 17.0, "refractive_index_at_589_nm": 4.82, "refractive_index_at_589_nm_by_polarisation": {"across c": 4.66, "along c": 5.13}, "birefringence_at_long_wavelengths": 0.233, "birefringence_at_589_nm": 0.473, "abbe_number": null, "onset_of_direct_absorption_at_1_per_μm_eV": 1.73, "onset_above_band_gap_eV": 0.74, "onset_of_direct_absorption_at_10_per_μm_eV": 2.35, "direct_absorption_at_589_nm_per_μm": 6.7, "efficiency_of_an_ideal_solar_cell_0.5_μm_thick_by_direct_absorption_percent": 13.7}, "structure": {"cell": {"a": 3.22, "c": 8.164}, "sites": [["Tc", "2a", 0, 0, 0], ["Al", "2a", 0, 0, 0.3323], ["Ge", "2a", 0, 0, 0.657]], "relaxed_in": "r²SCAN", "starting_structure": "a calculated one, made by putting other elements into a structure from the Materials Project or the Crystallography Open Database and relaxing it with the learned potential PET-OMat"}, "ground_state": {"method": "r²SCAN", "program": "dft", "energy_above_hull_meV_per_atom": 0, "magnetic_order": "none"}, "notes_on_the_results": {"notes": ["Every transition is moved up by 0.57 eV, which makes the least direct gap 1.64 eV, as in HSE06. The band gap in HSE06 is 0.99 eV, and without phonons nothing is absorbed between the two.", "The transition across r²SCAN's least direct gap, at a point near k = (0.23, 0, 1), is weak: its Kane energy 2|p|²/m is 0.09 eV, as a mean over polarisations (0.14 across c and 0.00 along c). The first transition at that point whose mean Kane energy is 1 eV or more lies 0.84 eV higher.", "Some polarisation reaches 1 per μm at 1.69 eV, and at 1.85 eV all of them do, a spread of 0.16 eV. By axis, it is first reached at 1.69 eV across c and 1.85 eV along c.", "Up to 9 eV, the mean ε₂, smoothed by 0.1 eV, has peaks of 26 at 4.3 eV, 24 at 5.6 eV and 18 at 7.1 eV.", "Light of 589 nm lies above the direct gap, so the index there is the real part of a complex one, which we haven't tested and which can change fast with the wavelength. The mean index rises by 0.4086 from 656 to 486 nm, for an Abbe number of 9.4, which doesn't count, since the crystal absorbs at or near those wavelengths.", "Sunlight (AM1.5G) offers 49.0 mA/cm² above the band gap of 0.99 eV, of which a film 500 nm thick on a mirror, with no reflection at its front, absorbs 22.1 by direct transitions. With only the radiative loss of a perfect absorber with that gap, a film's efficiency would be 13.7%. With so indirect a gap a real film also absorbs with a phonon's help, as silicon does, and could be far more efficient.", "The onsets share the error of HSE06's gap. In our tests on 27 semiconductors to which it gave under 1 eV, HSE06 missed the measured gap by 0.2 eV on average."]}, "run_times": {"this_property": ["HSE06 single point with band energies (3 atoms, 432 k-points, bands at 4 k-points): 9 s on 16 vCPUs (Intel Xeon).", "r²SCAN single point with independent-particle optics (3 atoms, 864 k-points, 31 bands, k·p interpolation between the k-points): 11 s on 4 vCPUs (AMD EPYC).", "r²SCAN single point with independent-particle optics (3 atoms, 864 k-points, 1 k-point for the optics, 10 empty bands): 7 s on 4 vCPUs (AMD EPYC).", "Together these used 3.6 vCPU-minutes."]}}